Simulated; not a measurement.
{"material": "amorphous W₇₀C₃₀", "nominal_atomic_percent": {"C": 30, "W": 70}, "how_its_cells_were_made": "The learned potential PET-MAD-S 1.6 cooled 6 melts of about 100 atoms (starting temperature 4500 K) at 120 K/ps, with its pressure corrected to DFT's, to 45% of their starting temperature, and then to 300 K in a few ps. VASP, in r²SCAN at one k-point, without spin, then relaxed each glass's atoms and volume at 0 K. So fast a quench leaves more disorder than a real glass has, and the composition may really crystallise or unmix.", "cell": "Number 2 of 6. One cell's values scatter about the glass's.", "atoms_in_the_cell": {"C": 30, "W": 70}, "structure": {"method": "A learned potential's quench, relaxed in r²SCAN by VASP.", "cubic_cell_side_angstrom": 10.994, "positions_angstrom": {"C": [[9.66, 8.03, 4.09], [7.95, 3.79, 0.9], [3.45, 5.86, 4.33], [5.66, 7.04, 0.72], [7.75, 5.17, 3.53], [3.79, 1.95, 9.83], [6.05, 3.16, 8.29], [7.84, 10.79, 3.24], [10.69, 1.07, 5.76], [0.92, 4.51, 5.75], [8.37, 4.61, 6.54], [2.27, 6.63, 10.76], [1.5, 10.87, 9.17], [6.62, 7.66, 4.49], [9.82, 7.41, 8.28], [10.61, 4.63, 1.94], [8.77, 3.85, 9.31], [2.95, 0.92, 1.27], [10.82, 1.08, 0.29], [5.96, 9.09, 8.05], [7.8, 9.42, 10.53], [2.37, 9.03, 1.66], [5.21, 4.46, 2.15], [5.3, 9.86, 1.2], [3.21, 3.15, 7.24], [5.0, 0.1, 5.94], [8.02, 7.41, 1.77], [1.73, 10.98, 3.7], [4.96, 6.33, 7.87], [3.49, 9.04, 9.59]], "W": [[1.45, 8.72, 10.68], [1.07, 10.68, 6.92], [3.23, 0.69, 5.2], [6.14, 8.31, 2.48], [10.55, 5.78, 6.82], [1.4, 6.45, 4.69], [1.32, 2.44, 6.28], [3.77, 10.36, 2.62], [9.0, 3.51, 2.76], [0.56, 8.22, 2.6], [6.53, 2.45, 1.58], [5.75, 9.76, 9.96], [3.05, 4.71, 2.6], [6.84, 4.07, 10.08], [9.33, 0.88, 2.19], [3.37, 7.0, 9.04], [1.09, 6.03, 1.38], [0.54, 2.89, 1.03], [3.26, 7.6, 3.06], [10.68, 10.16, 4.26], [8.46, 5.79, 8.44], [6.25, 7.63, 6.66], [2.9, 1.23, 8.1], [0.39, 6.46, 9.46], [4.02, 2.69, 0.73], [7.91, 9.3, 4.9], [10.7, 9.27, 8.78], [1.59, 7.87, 7.34], [6.1, 0.53, 4.11], [3.22, 0.0, 10.43], [0.14, 1.64, 3.8], [4.11, 8.32, 0.53], [4.18, 5.51, 0.43], [9.39, 10.78, 6.9], [2.52, 2.06, 2.98], [6.08, 6.56, 9.62], [8.94, 2.15, 10.77], [7.98, 2.65, 7.69], [3.79, 6.79, 6.16], [9.84, 10.21, 0.11], [7.19, 3.49, 4.82], [1.99, 4.92, 7.56], [4.17, 3.82, 8.99], [6.21, 4.89, 7.0], [0.64, 4.13, 3.7], [8.58, 1.21, 4.86], [5.88, 1.47, 9.65], [6.95, 5.65, 1.49], [1.11, 10.93, 1.63], [10.23, 8.29, 6.11], [7.07, 10.88, 1.09], [3.94, 9.64, 7.46], [9.54, 6.33, 2.73], [8.88, 9.1, 2.36], [9.22, 7.54, 10.93], [4.97, 9.13, 4.87], [1.92, 4.45, 10.35], [4.94, 2.85, 3.62], [10.85, 1.14, 9.06], [6.72, 10.7, 6.94], [3.38, 3.99, 5.32], [8.24, 6.31, 5.25], [9.9, 3.37, 5.76], [10.78, 3.74, 8.79], [7.99, 8.54, 8.64], [9.61, 4.85, 0.11], [5.6, 5.84, 4.04], [5.19, 2.2, 6.59], [8.22, 0.16, 9.25], [2.14, 9.17, 4.97]]}}, "density": {"method": "The volume that VASP's r²SCAN gave after the learned potential's quench.", "known_error": "Against 31 measured amorphous metals it was 3% high on average, and its root-mean-square error in a change was 9%.", "g_per_cm3": 16.5}, "resistivity": {"method": "Calculated by the Kubo–Greenwood formula, in r²SCAN without spin, by our plane-wave PAW DFT code, at 500 eV on a shifted 3×3×3 mesh. The formula's delta function is broadened to a half-width of 0.1 eV at 1/e of its height. The conductivity is averaged over the axes. The structure is VASP's relaxed one, with no thermal motion, so the temperature enters only by the Fermi function. Spin–orbit coupling, localisation beyond the cell, and a real sample's impurities, voids and surfaces are left out.", "known_error": "It narrowly missed our bar on 93 measured amorphous metals with under 40% of Mn, Fe and Co. It was about 10% low on average, and the root-mean-square error of the logarithm was 26% (32% among films), against 53% for one constant. By a split made afterwards, the 71 that are based on transition metals give 21% against 28%, with 83% of clearly different pairs in the right order, where our bar is 85%. All ten that measure over 300 µΩ cm came out at 0.4 to 0.7 of that. Only one of the 93 held nitrogen, and none was a boride or phosphide of an early transition metal.", "at_300_k_microohm_cm": 149.0, "at_other_broadenings_microohm_cm": {"0.05 eV": 156.0, "0.2 eV": 156.0, "0.4 eV": 151.0}, "notes_on_the_results": {"cautions": ["Among the checked alloys that were calculated at 100 to 200 µΩ cm, one constant did as well as this method (22%), so a small difference from another such alloy may not be real."]}}, "density_of_states": {"method": "Our sums over the same levels, in r²SCAN without spin, by our plane-wave PAW DFT code, each broadened by exp(−x²/s²) with s = 0.15 eV, and counting both spins.", "known_error": "It wasn't checked against measurements. A measured Sommerfeld coefficient is larger than the bare one, by the electrons' coupling to vibrations and spins.", "at_the_fermi_level_per_ev_and_atom": 0.46}, "run_times": ["r²SCAN ground state and Kubo–Greenwood sums in our DFT code (100 atoms): 146 s on 16 vCPUs (AMD EPYC)."]}